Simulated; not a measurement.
{"formula": "Cu5Sn", "space_group": "Cmmm", "property": "Mössbauer parameters", "of": {"nucleus": "119Sn"}, "method": {"name": "r²SCAN", "program": "dft", "known_error": "In our tests its isomer shifts missed 27 measured ones by 0.12 mm/s on average, and its splittings were typically a quarter off, and too large for tin(II)."}, "notes": ["The parameters are for atoms at rest. Velocities are for the γ ray of 23.87 keV. The splitting has the sign of eQVzz, for the excited level's tabulated quadrupole moment Q of −132 mb (Stone, IAEA, INDC(NDS)-0833, 2021).", "The isomer shift is against CaSnO₃ or SnO₂, from the density at the nucleus by a straight line that is fitted to the measured shifts of 27 sites. How well it ranks similar crystals hasn't been tested.", "Spin–orbit coupling is left out, which can move the gradients at and beside Sn. In our tests it moved some heavy elements' by next to nothing, and Bi's in Bi₂Se₃ by over half.", "The remaining notes are on the crystal's structure and ground state.", "r²SCAN puts grey tin, the reference for Sn, about 0.1 eV per atom too far below white tin, the metal (against the real difference in Mehl et al., arXiv:2010.07168). So a metal's formation energy can be about 0.1 eV too high for each Sn atom, as our fit to measured intermetallics also finds, with a wide scatter. That changes its energy above the hull only where elemental Sn is a competing phase."], "values": {"sites": {"Sn": {"isomer_shift_mm_per_s": 1.58, "quadrupole_splitting_mm_per_s": -0.2, "Vzz_1e21_V_per_m2": 2.21, "asymmetry": 0.65, "Vzz_axis": "along b"}}}, "structure": {"cell": {"a": 3.842, "b": 10.754, "c": 3.818}, "sites": [["Cu", "2a", 0, 0, 0], ["Cu", "4i", 0, 0.3244, 0], ["Cu", "4j", 0, 0.1727, 0.5], ["Sn", "2c", 0.5, 0, 0.5]], "relaxed_in": "r²SCAN", "starting_structure": "a calculated one from the Alexandria database"}, "ground_state": {"method": "r²SCAN", "program": "dft", "energy_above_hull_meV_per_atom": 51, "magnetic_order": "none"}, "notes_on_the_results": {"notes": ["At Sn, a coarser mesh of k-points changes the quadrupole splitting by 0.01 mm/s.", "By Löwdin's projections, Sn's valence shell holds 1.55 s and 3.40 p electrons, of which the p orbital along the axis of Vzz holds 1.13 electrons, and the two across it 1.13 each on average. These counts move charge from anions to cations, so they compare only between sites with like neighbours, and to about 0.03 electron. In our tests an imbalance of under 0.2 electron followed the gradient poorly. In a few test crystals an s electron was worth about +3.6 mm/s of shift, and a p electron −0.4.", "The remaining notes are on the crystal's structure and ground state.", "Another structure of this formula, one from our own calculations in space group P-62m, lies 9 meV per atom below the crystal."]}, "run_times": {"this_property": ["r²SCAN single point with electric field gradients (6 atoms, 4,992 k-points): 34 s on 16 vCPUs (Intel Xeon).", "r²SCAN single point with electric field gradients (6 atoms, 2,304 k-points): 56 s on 4 vCPUs (Intel Xeon).", "r²SCAN single point (6 atoms, 1,200 k-points): 31 s on 4 vCPUs (Intel Xeon).", "Together these used 15 vCPU-minutes."]}}